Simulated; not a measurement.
{"material": "amorphous Ti₀.₇Si₀.₃O₁.₂₂N₀.₅₂ on 4H-SiC", "family": "amorphous insulators on GaN and silicon carbide", "design": {"channel": "4H-SiC", "host": "Ti", "guest": "Si", "share": 0.3, "nitrogen": 0.3}, "what": "one periodic stack of amorphous Ti₀.₇Si₀.₃O₁.₂₂N₀.₅₂ and 4H-SiC(0001), with two interfaces", "formula": "Ti28C120H24N24O56Si132", "method": "Quenched from the melt with the learned potential PET-MAD, and partly relaxed in r²SCAN with the channel's inner planes held. The barriers use this stack's line-up, HSE06 edges for the channel, and dielectric-dependent PBE0 edges for the vibrating glass. The channel is two mirrored halves, whose backs are capped with hydrogen and face each other across a gap.", "check_against_measurements": {"summary": "Barriers for holes were compared with 18 photoemission values from three groups, mostly of simple oxides on GaN. A change of insulator within one group's values was 0.63 eV off, against 1.03 eV for predicting no change, but among the metal oxides alone it was hardly better than predicting no change. Barriers for electrons failed the same check (1.6 eV off, no better than no change), and oxynitrides, the interface's own dipole and the other properties are unchecked.", "properties": {"barrier for holes": {"bar": "missed, with an error in a change of 0.63 eV, where 0.5 was allowed and predicting no change gives 1.03", "least_change_taken_as_resolved": "0.65 eV"}}, "failed": {"barrier for electrons": "an error in a change of 1.63 eV, against a bar of 0.50 and 1.60 for predicting no change"}}, "known_limit": "Against 12 measured cases on GaN and SiC, ten of this method's conduction edges were within about 0.8 eV, as often high as low. MgO's was about 3 eV too low, and that of an oxide of Al and Ti 1.5 eV too high. So a change in the barrier for electrons between insulators was no better than predicting none.", "caveats": ["By our own rule, a cell is partly crystallised if its cations' strongest Bragg peak is over half a perfect crystal's. Glassy ones have 0.15 to 0.4 of it, and some lie between.", "The hybrid's gaps of these glasses can miss those of real films by about 2 eV either way. Silica's is 9.9 eV against a measured 8.9 (Afanas'ev and Stesmans, 2000), and MgO's barriers on GaN are 2.3 eV for holes and 0.1 for electrons, against a measured 1.2 and 2.8 (Supardan and colleagues, 2019)."], "quench_ps": 13.8, "partly_crystallised": false, "strongest_bragg_peak_of_the_cations": 0.41, "barriers_ev": {"electrons": -0.234, "holes": 1.003}, "r2scan_gap_at_one_k_point_ev": 1.772, "largest_force_left_ev_angstrom": 0.054, "structure_from_learned_potential": {"lattice_angstrom": [[9.228, 5.328, 0.0], [-9.228, 5.328, 0.0], [0.0, 0.0, 46.306]], "sites_fractional": [["Si", 0.9942, 0.4998, 0.5916], ["Si", 0.1637, 0.8387, 0.5926], ["Si", 0.9982, 0.0052, 0.5912], ["Si", 0.1624, 0.3377, 0.593], ["Si", 0.3328, 0.6701, 0.5909], ["Si", 0.3317, 0.1707, 0.5923], ["Si", 0.4939, 0.5015, 0.5926], ["Si", 0.6653, 0.8385, 0.5914], ["Si", 0.495, 0.0008, 0.5906], ["Si", 0.6596, 0.3389, 0.5928], ["Si", 0.8338, 0.6753, 0.5916], ["Si", 0.831, 0.1709, 0.5922], ["C", 0.1632, 0.6691, 0.5797], ["C", 0.3295, 0.0034, 0.5783], ["C", 0.1658, 0.1722, 0.5791], ["C", 0.3296, 0.5019, 0.5783], ["C", 0.4981, 0.8354, 0.5771], ["C", 0.4958, 0.3367, 0.5781], ["C", 0.6629, 0.6687, 0.5792], ["C", 0.8314, 0.0046, 0.5783], ["C", 0.6637, 0.1716, 0.5794], ["C", 0.83, 0.5035, 0.5787], ["C", 0.9993, 0.8387, 0.5775], ["C", 0.9972, 0.3361, 0.578], ["Si", 0.1658, 0.667, 0.5378], ["Si", 0.3323, 0.0007, 0.5375], ["Si", 0.1668, 0.1679, 0.5378], ["Si", 0.3327, 0.5, 0.5375], ["Si", 0.4998, 0.8334, 0.537], ["Si", 0.4993, 0.3339, 0.5375], ["Si", 0.6658, 0.6667, 0.5378], ["Si", 0.833, 0.0008, 0.5375], ["Si", 0.6664, 0.1679, 0.5379], ["Si", 0.8326, 0.5002, 0.5377], ["Si", 0.0, 0.8342, 0.5373], ["Si", 0.9997, 0.3338, 0.5374], ["C", 0.1667, 0.5, 0.524], ["C", 0.3333, 0.8333, 0.524], ["C", 0.1667, 1.0, 0.524], ["C", 0.3333, 0.3333, 0.524], ["C", 0.5, 0.6667, 0.524], ["C", 0.5, 0.1667, 0.524], ["C", 0.6667, 0.5, 0.524], ["C", 0.8333, 0.8333, 0.524], ["C", 0.6667, 1.0, 0.524], ["C", 0.8333, 0.3333, 0.524], ["C", 0.0, 0.6667, 0.524], ["C", 0.0, 0.1667, 0.524], ["Si", 0.1667, 0.5, 0.4831], ["Si", 0.3333, 0.8333, 0.4831], ["Si", 0.1667, 1.0, 0.4831], ["Si", 0.3333, 0.3333, 0.4831], ["Si", 0.5, 0.6667, 0.4831], ["Si", 0.5, 0.1667, 0.4831], ["Si", 0.6667, 0.5, 0.4831], ["Si", 0.8333, 0.8333, 0.4831], ["Si", 0.6667, 1.0, 0.4831], ["Si", 0.8333, 0.3333, 0.4831], ["Si", 0.0, 0.6667, 0.4831], ["Si", 0.0, 0.1667, 0.4831], ["C", 0.1667, 0.6667, 0.4694], ["C", 0.3333, 0.0, 0.4694], ["C", 0.1667, 0.1667, 0.4694], ["C", 0.3333, 0.5, 0.4694], ["C", 0.5, 0.8333, 0.4694], ["C", 0.5, 0.3333, 0.4694], ["C", 0.6667, 0.6667, 0.4694], ["C", 0.8333, 0.0, 0.4694], ["C", 0.6667, 0.1667, 0.4694], ["C", 0.8333, 0.5, 0.4694], ["C", 0.0, 0.8333, 0.4694], ["C", 0.0, 0.3333, 0.4694], ["Si", 0.1667, 0.6667, 0.4287], ["Si", 0.3333, 0.0, 0.4287], ["Si", 0.1667, 0.1667, 0.4287], ["Si", 0.3333, 0.5, 0.4287], ["Si", 0.5, 0.8333, 0.4287], ["Si", 0.5, 0.3333, 0.4287], ["Si", 0.6667, 0.6667, 0.4287], ["Si", 0.8333, 0.0, 0.4287], ["Si", 0.6667, 0.1667, 0.4287], ["Si", 0.8333, 0.5, 0.4287], ["Si", 0.0, 0.8333, 0.4287], ["Si", 0.0, 0.3333, 0.4287], ["C", 1.0, 0.5, 0.4152], ["C", 0.1667, 0.8333, 0.4152], ["C", 0.0, 0.0, 0.4152], ["C", 0.1667, 0.3333, 0.4152], ["C", 0.3333, 0.6667, 0.4152], ["C", 0.3333, 0.1667, 0.4152], ["C", 0.5, 0.5, 0.4152], ["C", 0.6667, 0.8333, 0.4152], ["C", 0.5, 1.0, 0.4152], ["C", 0.6667, 0.3333, 0.4152], ["C", 0.8333, 0.6667, 0.4152], ["C", 0.8333, 0.1667, 0.4152], ["Si", 1.0, 0.5, 0.3743], ["Si", 0.1667, 0.8333, 0.3743], ["Si", 0.0, 0.0, 0.3743], ["Si", 0.1667, 0.3333, 0.3743], ["Si", 0.3333, 0.6667, 0.3743], ["Si", 0.3333, 0.1667, 0.3743], ["Si", 0.5, 0.5, 0.3743], ["Si", 0.6667, 0.8333, 0.3743], ["Si", 0.5, 1.0, 0.3743], ["Si", 0.6667, 0.3333, 0.3743], ["Si", 0.8333, 0.6667, 0.3743], ["Si", 0.8333, 0.1667, 0.3743], ["C", 0.1667, 0.6667, 0.3607], ["C", 0.3333, 0.0, 0.3607], ["C", 0.1667, 0.1667, 0.3607], ["C", 0.3333, 0.5, 0.3607], ["C", 0.5, 0.8333, 0.3607], ["C", 0.5, 0.3333, 0.3607], ["C", 0.6667, 0.6667, 0.3607], ["C", 0.8333, 0.0, 0.3607], ["C", 0.6667, 0.1667, 0.3607], ["C", 0.8333, 0.5, 0.3607], ["C", 0.0, 0.8333, 0.3607], ["C", 0.0, 0.3333, 0.3607], ["H", 0.1667, 0.6667, 0.3376], ["H", 0.3333, 0.0, 0.3376], ["H", 0.1667, 0.1667, 0.3376], ["H", 0.3333, 0.5, 0.3376], ["H", 0.5, 0.8333, 0.3376], ["H", 0.5, 0.3333, 0.3376], ["H", 0.6667, 0.6667, 0.3376], ["H", 0.8333, 0.0, 0.3376], ["H", 0.6667, 0.1667, 0.3376], ["H", 0.8333, 0.5, 0.3376], ["H", 0.0, 0.8333, 0.3376], ["H", 0.0, 0.3333, 0.3376], ["Si", 0.0015, 0.5068, 0.9998], ["Si", 0.1661, 0.8363, 0.9993], ["Si", 0.0019, 0.0035, 0.9996], ["Si", 0.1647, 0.3347, 0.0003], ["Si", 0.3386, 0.6723, 0.001], ["Si", 0.3315, 0.1676, 0.9996], ["Si", 0.4988, 0.5036, 0.0018], ["Si", 0.6683, 0.8348, 0.0008], ["Si", 0.4992, 0.0003, 0.9994], ["Si", 0.6658, 0.3411, 0.9982], ["Si", 0.8304, 0.6688, 0.0011], ["Si", 0.8351, 0.169, 0.9998], ["C", 0.1697, 0.6714, 0.0131], ["C", 0.3328, 0.0012, 0.0132], ["C", 0.1671, 0.1694, 0.0141], ["C", 0.3309, 0.5019, 0.0136], ["C", 0.5028, 0.8375, 0.0143], ["C", 0.4985, 0.3341, 0.0133], ["C", 0.6665, 0.6693, 0.0154], ["C", 0.8347, 0.0022, 0.0136], ["C", 0.6668, 0.1714, 0.0111], ["C", 0.8332, 0.5023, 0.0135], ["C", 0.9994, 0.8355, 0.0131], ["C", 0.9994, 0.3383, 0.0134], ["Si", 0.1673, 0.6677, 0.0542], ["Si", 0.333, 0.9999, 0.0541], ["Si", 0.1668, 0.167, 0.0544], ["Si", 0.3326, 0.5, 0.0545], ["Si", 0.5005, 0.8341, 0.0547], ["Si", 0.4998, 0.333, 0.0542], ["Si", 0.6669, 0.6674, 0.0551], ["Si", 0.8338, 0.0003, 0.0543], ["Si", 0.6667, 0.1679, 0.0535], ["Si", 0.8329, 0.4998, 0.0543], ["Si", 0.9999, 0.834, 0.0542], ["Si", 0.9998, 0.3343, 0.0542], ["C", 0.1667, 0.5, 0.0679], ["C", 0.3333, 0.8333, 0.0679], ["C", 0.1667, 1.0, 0.0679], ["C", 0.3333, 0.3333, 0.0679], ["C", 0.5, 0.6667, 0.0679], ["C", 0.5, 0.1667, 0.0679], ["C", 0.6667, 0.5, 0.0679], ["C", 0.8333, 0.8333, 0.0679], ["C", 0.6667, 1.0, 0.0679], ["C", 0.8333, 0.3333, 0.0679], ["C", 0.0, 0.6667, 0.0679], ["C", 0.0, 0.1667, 0.0679], ["Si", 0.1667, 0.5, 0.1087], ["Si", 0.3333, 0.8333, 0.1087], ["Si", 0.1667, 1.0, 0.1087], ["Si", 0.3333, 0.3333, 0.1087], ["Si", 0.5, 0.6667, 0.1087], ["Si", 0.5, 0.1667, 0.1087], ["Si", 0.6667, 0.5, 0.1087], ["Si", 0.8333, 0.8333, 0.1087], ["Si", 0.6667, 1.0, 0.1087], ["Si", 0.8333, 0.3333, 0.1087], ["Si", 0.0, 0.6667, 0.1087], ["Si", 0.0, 0.1667, 0.1087], ["C", 0.1667, 0.6667, 0.1224], ["C", 0.3333, 0.0, 0.1224], ["C", 0.1667, 0.1667, 0.1224], ["C", 0.3333, 0.5, 0.1224], ["C", 0.5, 0.8333, 0.1224], ["C", 0.5, 0.3333, 0.1224], ["C", 0.6667, 0.6667, 0.1224], ["C", 0.8333, 0.0, 0.1224], ["C", 0.6667, 0.1667, 0.1224], ["C", 0.8333, 0.5, 0.1224], ["C", 0.0, 0.8333, 0.1224], ["C", 0.0, 0.3333, 0.1224], ["Si", 0.1667, 0.6667, 0.1631], ["Si", 0.3333, 0.0, 0.1631], ["Si", 0.1667, 0.1667, 0.1631], ["Si", 0.3333, 0.5, 0.1631], ["Si", 0.5, 0.8333, 0.1631], ["Si", 0.5, 0.3333, 0.1631], ["Si", 0.6667, 0.6667, 0.1631], ["Si", 0.8333, 0.0, 0.1631], ["Si", 0.6667, 0.1667, 0.1631], ["Si", 0.8333, 0.5, 0.1631], ["Si", 0.0, 0.8333, 0.1631], ["Si", 0.0, 0.3333, 0.1631], ["C", 1.0, 0.5, 0.1766], ["C", 0.1667, 0.8333, 0.1766], ["C", 0.0, 0.0, 0.1766], ["C", 0.1667, 0.3333, 0.1766], ["C", 0.3333, 0.6667, 0.1766], ["C", 0.3333, 0.1667, 0.1766], ["C", 0.5, 0.5, 0.1766], ["C", 0.6667, 0.8333, 0.1766], ["C", 0.5, 1.0, 0.1766], ["C", 0.6667, 0.3333, 0.1766], ["C", 0.8333, 0.6667, 0.1766], ["C", 0.8333, 0.1667, 0.1766], ["Si", 1.0, 0.5, 0.2175], ["Si", 0.1667, 0.8333, 0.2175], ["Si", 0.0, 0.0, 0.2175], ["Si", 0.1667, 0.3333, 0.2175], ["Si", 0.3333, 0.6667, 0.2175], ["Si", 0.3333, 0.1667, 0.2175], ["Si", 0.5, 0.5, 0.2175], ["Si", 0.6667, 0.8333, 0.2175], ["Si", 0.5, 1.0, 0.2175], ["Si", 0.6667, 0.3333, 0.2175], ["Si", 0.8333, 0.6667, 0.2175], ["Si", 0.8333, 0.1667, 0.2175], ["C", 0.1667, 0.6667, 0.2311], ["C", 0.3333, 0.0, 0.2311], ["C", 0.1667, 0.1667, 0.2311], ["C", 0.3333, 0.5, 0.2311], ["C", 0.5, 0.8333, 0.2311], ["C", 0.5, 0.3333, 0.2311], ["C", 0.6667, 0.6667, 0.2311], ["C", 0.8333, 0.0, 0.2311], ["C", 0.6667, 0.1667, 0.2311], ["C", 0.8333, 0.5, 0.2311], ["C", 0.0, 0.8333, 0.2311], ["C", 0.0, 0.3333, 0.2311], ["H", 0.1667, 0.6667, 0.2542], ["H", 0.3333, 0.0, 0.2542], ["H", 0.1667, 0.1667, 0.2542], ["H", 0.3333, 0.5, 0.2542], ["H", 0.5, 0.8333, 0.2542], ["H", 0.5, 0.3333, 0.2542], ["H", 0.6667, 0.6667, 0.2542], ["H", 0.8333, 0.0, 0.2542], ["H", 0.6667, 0.1667, 0.2542], ["H", 0.8333, 0.5, 0.2542], ["H", 0.0, 0.8333, 0.2542], ["H", 0.0, 0.3333, 0.2542], ["N", 0.8497, 0.69, 0.6287], ["O", 0.0839, 0.1998, 0.7135], ["O", 0.1917, 0.3935, 0.8717], ["O", 0.6751, 0.6018, 0.8178], ["O", 0.8316, 0.5685, 0.6818], ["O", 0.534, 0.3422, 0.7686], ["O", 0.8212, 0.4313, 0.8027], ["O", 0.8576, 0.1666, 0.9649], ["O", 0.6473, 0.5716, 0.9186], ["Ti", 0.9437, 0.0964, 0.7751], ["Si", 0.6618, 0.5206, 0.9515], ["O", 0.0006, 0.0049, 0.6264], ["Ti", 0.9159, 0.3481, 0.8215], ["O", 0.953, 0.657, 0.9184], ["N", 0.046, 0.9256, 0.6855], ["Si", 0.0025, 0.1738, 0.9507], ["O", 0.3173, 0.1486, 0.9643], ["Ti", 0.5587, 0.2706, 0.7242], ["Ti", 0.3027, 0.5138, 0.6535], ["O", 0.4922, 0.9863, 0.9644], ["N", 0.2834, 0.7377, 0.7143], ["O", 0.7573, 0.9339, 0.777], ["Si", 0.8471, 0.5885, 0.7169], ["Ti", 0.411, 0.7848, 0.7816], ["Si", 0.7027, 0.0904, 0.6987], ["O", 0.0465, 0.4459, 0.906], ["N", 0.648, 0.3639, 0.6301], ["N", 0.7261, 0.9585, 0.7166], ["O", 0.2726, 0.1191, 0.8524], ["Ti", 0.4429, 0.0782, 0.8145], ["O", 0.385, 0.5228, 0.9146], ["Si", 0.9693, 0.2617, 0.721], ["N", 0.3128, 0.6672, 0.8633], ["O", 0.2282, 0.746, 0.7709], ["Ti", 0.1082, 0.0184, 0.7185], ["O", 0.1288, 0.7993, 0.8663], ["O", 0.1439, 0.3182, 0.9651], ["N", 0.1433, 0.5007, 0.6743], ["Ti", 0.3373, 0.2705, 0.7661], ["N", 0.5613, 0.971, 0.6784], ["O", 0.8858, 0.3289, 0.8586], ["N", 0.1533, 0.3544, 0.6302], ["Ti", 0.7491, 0.8389, 0.7413], ["O", 0.9626, 0.9745, 0.7471], ["O", 0.4575, 0.6913, 0.6763], ["Ti", 0.6536, 0.4307, 0.803], ["N", 0.8699, 0.2387, 0.6901], ["O", 0.3319, 0.3507, 0.8291], ["N", 0.5138, 0.5208, 0.9655], ["Ti", 0.0143, 0.868, 0.6474], ["O", 0.4702, 0.4875, 0.6283], ["Si", 0.4192, 0.2926, 0.8513], ["O", 0.0966, 0.9595, 0.9039], ["O", 0.3641, 0.6846, 0.9652], ["Ti", 0.4862, 0.8128, 0.707], ["O", 0.1112, 0.4528, 0.8185], ["Ti", 0.5092, 0.6776, 0.9444], ["Ti", 0.6561, 0.0324, 0.7575], ["Si", 0.6928, 0.7089, 0.8451], ["O", 0.977, 0.0019, 0.8153], ["N", 0.6952, 0.8714, 0.8416], ["O", 0.2131, 0.6963, 0.9234], ["O", 0.8358, 0.7352, 0.8633], ["Ti", 0.3945, 0.8727, 0.933], ["O", 0.0101, 0.5317, 0.9645], ["Ti", 0.2701, 0.3676, 0.7143], ["O", 0.3171, 0.2079, 0.7278], ["O", 0.9688, 0.4818, 0.6282], ["N", 0.5445, 0.628, 0.8676], ["N", 0.5418, 0.2778, 0.8283], ["Ti", 0.2822, 0.9732, 0.8748], ["O", 0.3457, 0.1843, 0.6282], ["Ti", 0.4756, 0.3295, 0.6509], ["O", 0.662, 0.8494, 0.6267], ["Ti", 0.5161, 0.8541, 0.6462], ["O", 0.3576, 0.4428, 0.7472], ["O", 0.8113, 0.6543, 0.9658], ["O", 0.3617, 0.4022, 0.6789], ["O", 0.4186, 0.9755, 0.8502], ["O", 0.7347, 0.4262, 0.7287], ["Si", 0.8543, 0.0234, 0.8346], ["O", 0.3462, 0.6755, 0.6266], ["Si", 0.5073, 0.5031, 0.8948], ["O", 0.4023, 0.6527, 0.8084], ["Si", 0.1343, 0.5753, 0.7064], ["N", 0.2947, 0.1041, 0.794], ["O", 0.9443, 0.1108, 0.8624], ["Ti", 0.9793, 0.7777, 0.8883], ["N", 0.88, 0.1973, 0.7527], ["Ti", 0.1779, 0.1407, 0.8164], ["O", 0.1113, 0.4308, 0.7262], ["O", 0.3529, 0.9946, 0.912], ["Si", 0.181, 0.7717, 0.7389], ["Ti", 0.1684, 0.0051, 0.9427], ["O", 0.1901, 0.9253, 0.7377], ["O", 0.5235, 0.2795, 0.6861], ["Ti", 0.8224, 0.5219, 0.6446], ["Ti", 0.5123, 0.7942, 0.8693], ["O", 0.9973, 0.1781, 0.9168], ["O", 0.8457, 0.1875, 0.6274], ["N", 0.0212, 0.6284, 0.7239], ["N", 0.5252, 0.8004, 0.7496], ["N", 0.0192, 0.0255, 0.9622], ["Ti", 0.004, 0.2826, 0.884], ["N", 0.6075, 0.1255, 0.7265], ["O", 0.8557, 0.1502, 0.8125], ["N", 0.5037, 0.8152, 0.911], ["O", 0.1559, 0.8468, 0.6279], ["N", 0.1527, 0.8327, 0.9615], ["Ti", 0.2375, 0.5586, 0.8978], ["Ti", 0.2874, 0.5204, 0.8355], ["O", 0.6637, 0.3739, 0.9627], ["O", 0.6593, 0.822, 0.9656], ["O", 0.4833, 0.9814, 0.6251], ["O", 0.7878, 0.692, 0.7293], ["Ti", 0.9867, 0.3301, 0.6509], ["Si", 0.0695, 0.6673, 0.9421], ["N", 0.5191, 0.9977, 0.7887], ["O", 0.152, 0.2333, 0.7834], ["N", 0.4663, 0.3415, 0.8844]]}, "structure_after_r2scan": {"lattice_angstrom": [[9.228, 5.328, 0.0], [-9.228, 5.328, 0.0], [0.0, 0.0, 46.306]], "sites_fractional": [["Si", 0.9957, 0.4961, 0.5913], ["Si", 0.1659, 0.8357, 0.5922], ["Si", 0.9993, 0.0017, 0.5915], ["Si", 0.1638, 0.3334, 0.5924], ["Si", 0.3335, 0.6662, 0.5908], ["Si", 0.3332, 0.1669, 0.5921], ["Si", 0.4947, 0.4971, 0.5927], ["Si", 0.6666, 0.8351, 0.5911], ["Si", 0.4967, 0.9976, 0.5909], ["Si", 0.6608, 0.3355, 0.5926], ["Si", 0.8351, 0.6716, 0.5919], ["Si", 0.832, 0.1677, 0.592], ["C", 0.1644, 0.666, 0.5796], ["C", 0.3317, 0.0005, 0.5782], ["C", 0.1668, 0.1681, 0.579], ["C", 0.3311, 0.4991, 0.5782], ["C", 0.499, 0.8324, 0.5771], ["C", 0.4967, 0.3335, 0.5779], ["C", 0.6642, 0.6654, 0.5794], ["C", 0.8328, 0.0017, 0.5783], ["C", 0.6645, 0.1684, 0.5793], ["C", 0.8314, 0.5008, 0.5786], ["C", 0.0002, 0.8358, 0.5776], ["C", 0.9983, 0.3329, 0.5777], ["Si", 0.166, 0.6664, 0.5378], ["Si", 0.3328, 0.0002, 0.5375], ["Si", 0.167, 0.1671, 0.5378], ["Si", 0.333, 0.4995, 0.5375], ["Si", 0.4998, 0.8329, 0.537], ["Si", 0.4994, 0.3333, 0.5375], ["Si", 0.666, 0.666, 0.5379], ["Si", 0.8333, 0.0004, 0.5375], ["Si", 0.6664, 0.1673, 0.5379], ["Si", 0.8327, 0.4999, 0.5376], ["Si", 0.0, 0.8337, 0.5373], ["Si", 0.9999, 0.3332, 0.5373], ["C", 0.1667, 0.5, 0.524], ["C", 0.3333, 0.8333, 0.524], ["C", 0.1667, 1.0, 0.524], ["C", 0.3333, 0.3333, 0.524], ["C", 0.5, 0.6667, 0.524], ["C", 0.5, 0.1667, 0.524], ["C", 0.6667, 0.5, 0.524], ["C", 0.8333, 0.8333, 0.524], ["C", 0.6667, 1.0, 0.524], ["C", 0.8333, 0.3333, 0.524], ["C", 0.0, 0.6667, 0.524], ["C", 0.0, 0.1667, 0.524], ["Si", 0.1667, 0.5, 0.4831], ["Si", 0.3333, 0.8333, 0.4831], ["Si", 0.1667, 1.0, 0.4831], ["Si", 0.3333, 0.3333, 0.4831], ["Si", 0.5, 0.6667, 0.4831], ["Si", 0.5, 0.1667, 0.4831], ["Si", 0.6667, 0.5, 0.4831], ["Si", 0.8333, 0.8333, 0.4831], ["Si", 0.6667, 1.0, 0.4831], ["Si", 0.8333, 0.3333, 0.4831], ["Si", 0.0, 0.6667, 0.4831], ["Si", 0.0, 0.1667, 0.4831], ["C", 0.1667, 0.6667, 0.4694], ["C", 0.3333, 0.0, 0.4694], ["C", 0.1667, 0.1667, 0.4694], ["C", 0.3333, 0.5, 0.4694], ["C", 0.5, 0.8333, 0.4694], ["C", 0.5, 0.3333, 0.4694], ["C", 0.6667, 0.6667, 0.4694], ["C", 0.8333, 0.0, 0.4694], ["C", 0.6667, 0.1667, 0.4694], ["C", 0.8333, 0.5, 0.4694], ["C", 0.0, 0.8333, 0.4694], ["C", 0.0, 0.3333, 0.4694], ["Si", 0.1667, 0.6667, 0.4287], ["Si", 0.3333, 0.0, 0.4287], ["Si", 0.1667, 0.1667, 0.4287], ["Si", 0.3333, 0.5, 0.4287], ["Si", 0.5, 0.8333, 0.4287], ["Si", 0.5, 0.3333, 0.4287], ["Si", 0.6667, 0.6667, 0.4287], ["Si", 0.8333, 0.0, 0.4287], ["Si", 0.6667, 0.1667, 0.4287], ["Si", 0.8333, 0.5, 0.4287], ["Si", 0.0, 0.8333, 0.4287], ["Si", 0.0, 0.3333, 0.4287], ["C", 1.0, 0.5, 0.4152], ["C", 0.1667, 0.8333, 0.4152], ["C", 0.0, 0.0, 0.4152], ["C", 0.1667, 0.3333, 0.4152], ["C", 0.3333, 0.6667, 0.4152], ["C", 0.3333, 0.1667, 0.4152], ["C", 0.5, 0.5, 0.4152], ["C", 0.6667, 0.8333, 0.4152], ["C", 0.5, 1.0, 0.4152], ["C", 0.6667, 0.3333, 0.4152], ["C", 0.8333, 0.6667, 0.4152], ["C", 0.8333, 0.1667, 0.4152], ["Si", 1.0, 0.5, 0.3743], ["Si", 0.1667, 0.8333, 0.3743], ["Si", 0.0, 0.0, 0.3743], ["Si", 0.1667, 0.3333, 0.3743], ["Si", 0.3333, 0.6667, 0.3743], ["Si", 0.3333, 0.1667, 0.3743], ["Si", 0.5, 0.5, 0.3743], ["Si", 0.6667, 0.8333, 0.3743], ["Si", 0.5, 1.0, 0.3743], ["Si", 0.6667, 0.3333, 0.3743], ["Si", 0.8333, 0.6667, 0.3743], ["Si", 0.8333, 0.1667, 0.3743], ["C", 0.1667, 0.6667, 0.3607], ["C", 0.3333, 0.0, 0.3607], ["C", 0.1667, 0.1667, 0.3607], ["C", 0.3333, 0.5, 0.3607], ["C", 0.5, 0.8333, 0.3607], ["C", 0.5, 0.3333, 0.3607], ["C", 0.6667, 0.6667, 0.3607], ["C", 0.8333, 0.0, 0.3607], ["C", 0.6667, 0.1667, 0.3607], ["C", 0.8333, 0.5, 0.3607], ["C", 0.0, 0.8333, 0.3607], ["C", 0.0, 0.3333, 0.3607], ["H", 0.1667, 0.6667, 0.3376], ["H", 0.3333, 0.0, 0.3376], ["H", 0.1667, 0.1667, 0.3376], ["H", 0.3333, 0.5, 0.3376], ["H", 0.5, 0.8333, 0.3376], ["H", 0.5, 0.3333, 0.3376], ["H", 0.6667, 0.6667, 0.3376], ["H", 0.8333, 0.0, 0.3376], ["H", 0.6667, 0.1667, 0.3376], ["H", 0.8333, 0.5, 0.3376], ["H", 0.0, 0.8333, 0.3376], ["H", 0.0, 0.3333, 0.3376], ["Si", 0.003, 0.5027, 0.9999], ["Si", 0.1667, 0.8319, 0.9994], ["Si", 0.0015, 0.9997, 0.0001], ["Si", 0.1647, 0.3303, 1.0], ["Si", 0.34, 0.668, 0.0009], ["Si", 0.3316, 0.1634, 0.9993], ["Si", 0.501, 0.4994, 0.0015], ["Si", 0.6687, 0.8314, 0.0008], ["Si", 0.4996, 0.9962, 0.9992], ["Si", 0.6675, 0.3364, 0.9987], ["Si", 0.8313, 0.6647, 0.001], ["Si", 0.8356, 0.1656, 0.9996], ["C", 0.171, 0.6678, 0.013], ["C", 0.3337, 0.9981, 0.013], ["C", 0.168, 0.1665, 0.014], ["C", 0.3319, 0.4976, 0.0132], ["C", 0.5032, 0.8341, 0.0142], ["C", 0.4991, 0.33, 0.0132], ["C", 0.6677, 0.6664, 0.0152], ["C", 0.8343, 0.9993, 0.0136], ["C", 0.6673, 0.1673, 0.0111], ["C", 0.835, 0.4992, 0.0136], ["C", 0.0, 0.832, 0.013], ["C", 0.0, 0.3347, 0.0133], ["Si", 0.1677, 0.6672, 0.0542], ["Si", 0.3332, 0.9994, 0.054], ["Si", 0.1671, 0.1667, 0.0543], ["Si", 0.3326, 0.4991, 0.0543], ["Si", 0.5005, 0.8335, 0.0546], ["Si", 0.4995, 0.3322, 0.0541], ["Si", 0.667, 0.6669, 0.055], ["Si", 0.8335, 0.9996, 0.0543], ["Si", 0.6668, 0.1671, 0.0535], ["Si", 0.8333, 0.4993, 0.0543], ["Si", 0.9998, 0.8332, 0.0542], ["Si", 0.9998, 0.3337, 0.0542], ["C", 0.1667, 0.5, 0.0679], ["C", 0.3333, 0.8333, 0.0679], ["C", 0.1667, 1.0, 0.0679], ["C", 0.3333, 0.3333, 0.0679], ["C", 0.5, 0.6667, 0.0679], ["C", 0.5, 0.1667, 0.0679], ["C", 0.6667, 0.5, 0.0679], ["C", 0.8333, 0.8333, 0.0679], ["C", 0.6667, 1.0, 0.0679], ["C", 0.8333, 0.3333, 0.0679], ["C", 0.0, 0.6667, 0.0679], ["C", 0.0, 0.1667, 0.0679], ["Si", 0.1667, 0.5, 0.1087], ["Si", 0.3333, 0.8333, 0.1087], ["Si", 0.1667, 1.0, 0.1087], ["Si", 0.3333, 0.3333, 0.1087], ["Si", 0.5, 0.6667, 0.1087], ["Si", 0.5, 0.1667, 0.1087], ["Si", 0.6667, 0.5, 0.1087], ["Si", 0.8333, 0.8333, 0.1087], ["Si", 0.6667, 1.0, 0.1087], ["Si", 0.8333, 0.3333, 0.1087], ["Si", 0.0, 0.6667, 0.1087], ["Si", 0.0, 0.1667, 0.1087], ["C", 0.1667, 0.6667, 0.1224], ["C", 0.3333, 0.0, 0.1224], ["C", 0.1667, 0.1667, 0.1224], ["C", 0.3333, 0.5, 0.1224], ["C", 0.5, 0.8333, 0.1224], ["C", 0.5, 0.3333, 0.1224], ["C", 0.6667, 0.6667, 0.1224], ["C", 0.8333, 0.0, 0.1224], ["C", 0.6667, 0.1667, 0.1224], ["C", 0.8333, 0.5, 0.1224], ["C", 0.0, 0.8333, 0.1224], ["C", 0.0, 0.3333, 0.1224], ["Si", 0.1667, 0.6667, 0.1631], ["Si", 0.3333, 0.0, 0.1631], ["Si", 0.1667, 0.1667, 0.1631], ["Si", 0.3333, 0.5, 0.1631], ["Si", 0.5, 0.8333, 0.1631], ["Si", 0.5, 0.3333, 0.1631], ["Si", 0.6667, 0.6667, 0.1631], ["Si", 0.8333, 0.0, 0.1631], ["Si", 0.6667, 0.1667, 0.1631], ["Si", 0.8333, 0.5, 0.1631], ["Si", 0.0, 0.8333, 0.1631], ["Si", 0.0, 0.3333, 0.1631], ["C", 1.0, 0.5, 0.1766], ["C", 0.1667, 0.8333, 0.1766], ["C", 0.0, 0.0, 0.1766], ["C", 0.1667, 0.3333, 0.1766], ["C", 0.3333, 0.6667, 0.1766], ["C", 0.3333, 0.1667, 0.1766], ["C", 0.5, 0.5, 0.1766], ["C", 0.6667, 0.8333, 0.1766], ["C", 0.5, 1.0, 0.1766], ["C", 0.6667, 0.3333, 0.1766], ["C", 0.8333, 0.6667, 0.1766], ["C", 0.8333, 0.1667, 0.1766], ["Si", 1.0, 0.5, 0.2175], ["Si", 0.1667, 0.8333, 0.2175], ["Si", 0.0, 0.0, 0.2175], ["Si", 0.1667, 0.3333, 0.2175], ["Si", 0.3333, 0.6667, 0.2175], ["Si", 0.3333, 0.1667, 0.2175], ["Si", 0.5, 0.5, 0.2175], ["Si", 0.6667, 0.8333, 0.2175], ["Si", 0.5, 1.0, 0.2175], ["Si", 0.6667, 0.3333, 0.2175], ["Si", 0.8333, 0.6667, 0.2175], ["Si", 0.8333, 0.1667, 0.2175], ["C", 0.1667, 0.6667, 0.2311], ["C", 0.3333, 0.0, 0.2311], ["C", 0.1667, 0.1667, 0.2311], ["C", 0.3333, 0.5, 0.2311], ["C", 0.5, 0.8333, 0.2311], ["C", 0.5, 0.3333, 0.2311], ["C", 0.6667, 0.6667, 0.2311], ["C", 0.8333, 0.0, 0.2311], ["C", 0.6667, 0.1667, 0.2311], ["C", 0.8333, 0.5, 0.2311], ["C", 0.0, 0.8333, 0.2311], ["C", 0.0, 0.3333, 0.2311], ["H", 0.1667, 0.6667, 0.2542], ["H", 0.3333, 0.0, 0.2542], ["H", 0.1667, 0.1667, 0.2542], ["H", 0.3333, 0.5, 0.2542], ["H", 0.5, 0.8333, 0.2542], ["H", 0.5, 0.3333, 0.2542], ["H", 0.6667, 0.6667, 0.2542], ["H", 0.8333, 0.0, 0.2542], ["H", 0.6667, 0.1667, 0.2542], ["H", 0.8333, 0.5, 0.2542], ["H", 0.0, 0.8333, 0.2542], ["H", 0.0, 0.3333, 0.2542], ["N", 0.8549, 0.6824, 0.6292], ["O", 0.0981, 0.1758, 0.7132], ["O", 0.2116, 0.3774, 0.872], ["O", 0.6881, 0.5773, 0.8185], ["O", 0.8442, 0.5489, 0.6821], ["O", 0.5494, 0.3144, 0.7688], ["O", 0.8331, 0.402, 0.8015], ["O", 0.857, 0.1613, 0.9646], ["O", 0.6562, 0.551, 0.9179], ["Ti", 0.9551, 0.0705, 0.7742], ["Si", 0.6674, 0.5102, 0.9514], ["O", 0.0027, 0.9996, 0.6269], ["Ti", 0.9307, 0.322, 0.8204], ["O", 0.96, 0.642, 0.9184], ["N", 0.0528, 0.9027, 0.6853], ["Si", 0.0003, 0.1654, 0.9506], ["O", 0.3144, 0.1396, 0.9639], ["Ti", 0.5696, 0.2485, 0.7238], ["Ti", 0.3071, 0.5022, 0.6532], ["O", 0.4934, 0.9789, 0.9641], ["N", 0.2946, 0.715, 0.7149], ["O", 0.7678, 0.9086, 0.776], ["Si", 0.8586, 0.5642, 0.7173], ["Ti", 0.4245, 0.7592, 0.7814], ["Si", 0.7164, 0.0712, 0.6985], ["O", 0.0571, 0.4317, 0.9035], ["N", 0.6515, 0.3584, 0.6299], ["N", 0.7334, 0.9342, 0.7161], ["O", 0.288, 0.0956, 0.8518], ["Ti", 0.4578, 0.0551, 0.8136], ["O", 0.3955, 0.5085, 0.9144], ["Si", 0.9847, 0.2391, 0.7202], ["N", 0.3239, 0.6488, 0.8627], ["O", 0.2417, 0.723, 0.7716], ["Ti", 0.1181, 0.9926, 0.7184], ["O", 0.1404, 0.7793, 0.8664], ["O", 0.142, 0.3102, 0.9647], ["N", 0.1467, 0.4894, 0.673], ["Ti", 0.3519, 0.2455, 0.7672], ["N", 0.5715, 0.9548, 0.6785], ["O", 0.8954, 0.2984, 0.8571], ["N", 0.1575, 0.3452, 0.6298], ["Ti", 0.7564, 0.812, 0.7408], ["O", 0.9692, 0.9461, 0.7461], ["O", 0.4625, 0.6759, 0.6754], ["Ti", 0.669, 0.4075, 0.8034], ["N", 0.884, 0.2173, 0.6897], ["O", 0.342, 0.3241, 0.8276], ["N", 0.5197, 0.5125, 0.9651], ["Ti", 0.0194, 0.8611, 0.6467], ["O", 0.4712, 0.4777, 0.6284], ["Si", 0.4314, 0.2716, 0.8505], ["O", 0.1085, 0.944, 0.9047], ["O", 0.3679, 0.6751, 0.965], ["Ti", 0.4967, 0.7947, 0.7063], ["O", 0.1264, 0.4265, 0.8175], ["Ti", 0.5137, 0.6675, 0.9448], ["Ti", 0.6685, 0.0092, 0.7567], ["Si", 0.7052, 0.6888, 0.8452], ["O", 0.9874, 0.9706, 0.8139], ["N", 0.7118, 0.8529, 0.8414], ["O", 0.2206, 0.6863, 0.9232], ["O", 0.8485, 0.7163, 0.8634], ["Ti", 0.4049, 0.8629, 0.9327], ["O", 0.0166, 0.5245, 0.9645], ["Ti", 0.2857, 0.3433, 0.7154], ["O", 0.3291, 0.184, 0.7286], ["O", 0.9719, 0.4739, 0.6276], ["N", 0.5563, 0.6108, 0.8673], ["N", 0.5558, 0.2549, 0.8282], ["Ti", 0.3005, 0.9501, 0.873], ["O", 0.3478, 0.176, 0.628], ["Ti", 0.4793, 0.3177, 0.651], ["O", 0.6637, 0.8428, 0.6264], ["Ti", 0.5167, 0.8446, 0.6453], ["O", 0.3739, 0.4189, 0.7483], ["O", 0.8141, 0.6472, 0.9657], ["O", 0.3653, 0.388, 0.6791], ["O", 0.4321, 0.9471, 0.8478], ["O", 0.747, 0.4005, 0.7282], ["Si", 0.8727, 0.0014, 0.8341], ["O", 0.3478, 0.6666, 0.6265], ["Si", 0.516, 0.4857, 0.8947], ["O", 0.4188, 0.6304, 0.8085], ["Si", 0.1447, 0.5546, 0.7063], ["N", 0.3071, 0.0763, 0.794], ["O", 0.9776, 0.0974, 0.8598], ["Ti", 0.9929, 0.764, 0.8885], ["N", 0.8954, 0.1745, 0.752], ["Ti", 0.1869, 0.1107, 0.8165], ["O", 0.1282, 0.408, 0.7248], ["O", 0.3782, 0.9817, 0.9088], ["Si", 0.1924, 0.7477, 0.7397], ["Ti", 0.1606, 0.9954, 0.9436], ["O", 0.2018, 0.9014, 0.7377], ["O", 0.531, 0.2667, 0.6862], ["Ti", 0.8283, 0.5125, 0.6445], ["Ti", 0.5232, 0.7753, 0.8692], ["O", 0.9985, 0.1626, 0.9164], ["O", 0.8468, 0.182, 0.6272], ["N", 0.0323, 0.6049, 0.7246], ["N", 0.5361, 0.7759, 0.749], ["N", 0.0139, 0.0164, 0.9626], ["Ti", 0.021, 0.2668, 0.8828], ["N", 0.6216, 0.1049, 0.7262], ["O", 0.8714, 0.1249, 0.8112], ["N", 0.5102, 0.7974, 0.9104], ["O", 0.1619, 0.8439, 0.6275], ["N", 0.1541, 0.8256, 0.9613], ["Ti", 0.2491, 0.5456, 0.8977], ["Ti", 0.3005, 0.4976, 0.8355], ["O", 0.6681, 0.3649, 0.9632], ["O", 0.6598, 0.8161, 0.9654], ["O", 0.4875, 0.9768, 0.6255], ["O", 0.7961, 0.6648, 0.7297], ["Ti", 0.993, 0.3188, 0.6505], ["Si", 0.0787, 0.6604, 0.9423], ["N", 0.5332, 0.9735, 0.7876], ["O", 0.1626, 0.2015, 0.7828], ["N", 0.4744, 0.3252, 0.8833]]}, "definitions": "The barrier for holes is the channel's valence edge less the insulator's, and that for electrons is the insulator's conduction edge less the channel's. By our own rule, the glass's valence edge passes over one filled level for every 20 anions, which in oxides usually puts it 0.2 to 0.7 eV under the highest, and with nitrogen can put it further. Its conduction edge passes over up to as many empty levels that are spread over fewer than ten atoms.", "run_times": ["r²SCAN and HSE06 on the channel's crystal (8 atoms): 8 s on 16 vCPUs (Intel Xeon).", "melt, quench and vibrations of the glass with PET-MAD, 6 runs (110 atoms): 1,357 to 1,511 s each on 4 vCPUs (Intel Xeon).", "r²SCAN relaxation of the glass in the DFT code, 6 runs (110 atoms): 198 to 431 s each on 16 vCPUs (AMD EPYC, Intel Xeon).", "levels of the glass in the DFT code, once with HSE06 and twice with dielectric-dependent PBE0, 6 runs (110 atoms): 346 to 658 s each on 16 vCPUs (AMD EPYC, Intel Xeon).", "melt and quench of the insulator on the channel with PET-MAD, 10 runs (288 atoms): 726 to 2,466 s each on 16 vCPUs (AMD EPYC, Intel Xeon).", "r²SCAN relaxation of the stack in the DFT code, 10 runs (384 atoms): 196 to 513 s each on 16 vCPUs (AMD EPYC, Intel Xeon)."]}